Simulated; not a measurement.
{"formula": "La6In5Sb", "space_group": "Immm", "property": "Mössbauer parameters", "of": {"nucleus": "121Sb"}, "method": {"name": "r²SCAN", "program": "dft", "known_error": "In our tests its isomer shifts missed 16 measured ones by 0.5 mm/s on average, and its quadrupole couplings missed 83 measured ones of various elements, three of them Sb's, by 10% in the median."}, "notes": ["The parameters are for atoms at rest. Velocities are for the γ ray of 37.13 keV. The coupling is eQVzz, for the ground level's tabulated quadrupole moment Q of −543 mb (Stone, IAEA, INDC(NDS)-0833, 2021).", "The isomer shift is against InSb, from the density at the nucleus by a straight line that is fitted to the measured shifts of 16 sites. In our tests that line put InSb itself at +0.47 mm/s, and not at zero. How well it ranks similar crystals hasn't been tested.", "Spin–orbit coupling is left out, which can move the gradients at and beside In and Sb. In our tests it moved some heavy elements' by next to nothing, and Bi's in Bi₂Se₃ by over half."], "structure": {"cell": {"a": 5.233, "b": 8.888, "c": 15.827}, "sites": [["La", "4g", 0, 0.2578, 0], ["La", "8l", 0, 0.2441, 0.3371], ["In", "2b", 0, 0.5, 0.5], ["In", "4i", 0, 0, 0.1647], ["In", "4j", 0.5, 0, 0.317], ["Sb", "2c", 0.5, 0.5, 0]], "relaxed_in": "r²SCAN", "starting_structure": "a calculated one from the Alexandria database"}, "values": {"sites": {"Sb": {"isomer_shift_mm_per_s": 0.74, "quadrupole_coupling_mm_per_s": 3.45, "Vzz_1e21_V_per_m2": -7.87, "asymmetry": 0.12, "Vzz_axis": "along b"}}}, "ground_state": {"method": "r²SCAN", "program": "dft", "energy_above_hull_meV_per_atom": 83, "magnetic_order": "none"}, "notes_on_the_results": {"notes": ["By Löwdin's projections, Sb's valence shell holds 1.53 s and 3.61 p electrons, of which the p orbital along the axis of Vzz holds 1.23 electrons, and the two across it 1.19 each on average. These counts move charge from anions to cations, so they compare only between sites with like neighbours, and to about 0.03 electron. In our tests an imbalance of under 0.2 electron followed the gradient poorly. In a few test crystals an s electron was worth about −19 mm/s of shift, and a p electron +1."]}, "run_times": {"this_property": ["r²SCAN single point with electric field gradients, 2 runs (12 atoms): 10 s (240 k-points) and 18 s (480 k-points) on 16 vCPUs (AMD EPYC).", "r²SCAN single point (12 atoms, 240 k-points): 18 s on 16 vCPUs (AMD EPYC).", "Together these used 12 vCPU-minutes."]}}